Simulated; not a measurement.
{"material": "amorphous Nb₀.₆P₀.₄O₂.₅ on 4H-SiC", "family": "amorphous insulators on GaN and silicon carbide", "design": {"channel": "4H-SiC", "host": "Nb", "guest": "P", "share": 0.4, "nitrogen": 0}, "what": "one periodic stack of amorphous Nb₀.₆P₀.₄O₂.₅ and 4H-SiC(0001), with two interfaces", "formula": "Nb17C120H24O82P11Si120", "method": "Quenched from the melt with the learned potential PET-MAD, and partly relaxed in r²SCAN with the channel's inner planes held. The barriers use this stack's line-up, HSE06 edges for the channel, and dielectric-dependent PBE0 edges for the vibrating glass. The channel is two mirrored halves, whose backs are capped with hydrogen and face each other across a gap.", "check_against_measurements": {"summary": "Barriers for holes were compared with 18 photoemission values from three groups, mostly of simple oxides on GaN. A change of insulator within one group's values was 0.63 eV off, against 1.03 eV for predicting no change, but among the metal oxides alone it was hardly better than predicting no change. Barriers for electrons failed the same check (1.6 eV off, no better than no change), and oxynitrides, the interface's own dipole and the other properties are unchecked.", "properties": {"barrier for holes": {"bar": "missed, with an error in a change of 0.63 eV, where 0.5 was allowed and predicting no change gives 1.03", "least_change_taken_as_resolved": "0.65 eV"}}, "failed": {"barrier for electrons": "an error in a change of 1.63 eV, against a bar of 0.50 and 1.60 for predicting no change"}}, "known_limit": "Against 12 measured cases on GaN and SiC, ten of this method's conduction edges were within about 0.8 eV, as often high as low. MgO's was about 3 eV too low, and that of an oxide of Al and Ti 1.5 eV too high. So a change in the barrier for electrons between insulators was no better than predicting none.", "caveats": ["By our own rule, a cell is partly crystallised if its cations' strongest Bragg peak is over half a perfect crystal's. Glassy ones have 0.15 to 0.4 of it, and some lie between.", "The hybrid's gaps of these glasses can miss those of real films by about 2 eV either way. Silica's is 9.9 eV against a measured 8.9 (Afanas'ev and Stesmans, 2000), and MgO's barriers on GaN are 2.3 eV for holes and 0.1 for electrons, against a measured 1.2 and 2.8 (Supardan and colleagues, 2019)."], "quench_ps": 14.4, "partly_crystallised": false, "strongest_bragg_peak_of_the_cations": 0.296, "barriers_ev": {"electrons": 1.403, "holes": 1.218}, "r2scan_gap_at_one_k_point_ev": 1.835, "largest_force_left_ev_angstrom": 0.154, "structure_from_learned_potential": {"lattice_angstrom": [[9.228, 5.328, 0.0], [-9.228, 5.328, 0.0], [0.0, 0.0, 49.579]], "sites_fractional": [["Si", 0.0025, 0.5076, 0.5526], ["Si", 0.1709, 0.8417, 0.5507], ["Si", 0.0003, 0.0053, 0.5537], ["Si", 0.1666, 0.3356, 0.5541], ["Si", 0.333, 0.6763, 0.5534], ["Si", 0.3343, 0.1716, 0.5531], ["Si", 0.5045, 0.506, 0.5535], ["Si", 0.6644, 0.8308, 0.5537], ["Si", 0.4979, 0.0041, 0.5531], ["Si", 0.6611, 0.3315, 0.5537], ["Si", 0.8416, 0.6689, 0.5524], ["Si", 0.8321, 0.168, 0.5534], ["C", 0.1666, 0.671, 0.5392], ["C", 0.3358, 0.007, 0.5389], ["C", 0.1666, 0.1702, 0.5406], ["C", 0.3347, 0.5051, 0.5423], ["C", 0.5024, 0.8377, 0.5406], ["C", 0.4999, 0.3386, 0.5403], ["C", 0.6718, 0.6692, 0.5408], ["C", 0.8309, 0.9998, 0.5411], ["C", 0.6667, 0.1686, 0.5408], ["C", 0.8318, 0.4987, 0.5406], ["C", 0.0012, 0.839, 0.5402], ["C", 0.0006, 0.3375, 0.5413], ["Si", 0.1667, 0.6671, 0.5016], ["Si", 0.334, 0.0015, 0.5015], ["Si", 0.1666, 0.1672, 0.5023], ["Si", 0.3333, 0.5005, 0.5028], ["Si", 0.5006, 0.8344, 0.5023], ["Si", 0.4999, 0.3344, 0.5022], ["Si", 0.6677, 0.667, 0.5022], ["Si", 0.8324, 0.9995, 0.5024], ["Si", 0.6666, 0.1668, 0.5023], ["Si", 0.8327, 0.4992, 0.5021], ["Si", 1.0, 0.8347, 0.5019], ["Si", 0.0001, 0.3341, 0.5024], ["C", 0.1667, 0.5, 0.4894], ["C", 0.3333, 0.8333, 0.4894], ["C", 0.1667, 1.0, 0.4894], ["C", 0.3333, 0.3333, 0.4894], ["C", 0.5, 0.6667, 0.4894], ["C", 0.5, 0.1667, 0.4894], ["C", 0.6667, 0.5, 0.4894], ["C", 0.8333, 0.8333, 0.4894], ["C", 0.6667, 1.0, 0.4894], ["C", 0.8333, 0.3333, 0.4894], ["C", 0.0, 0.6667, 0.4894], ["C", 0.0, 0.1667, 0.4894], ["Si", 0.1667, 0.5, 0.4512], ["Si", 0.3333, 0.8333, 0.4512], ["Si", 0.1667, 1.0, 0.4512], ["Si", 0.3333, 0.3333, 0.4512], ["Si", 0.5, 0.6667, 0.4512], ["Si", 0.5, 0.1667, 0.4512], ["Si", 0.6667, 0.5, 0.4512], ["Si", 0.8333, 0.8333, 0.4512], ["Si", 0.6667, 1.0, 0.4512], ["Si", 0.8333, 0.3333, 0.4512], ["Si", 0.0, 0.6667, 0.4512], ["Si", 0.0, 0.1667, 0.4512], ["C", 0.1667, 0.6667, 0.4384], ["C", 0.3333, 0.0, 0.4384], ["C", 0.1667, 0.1667, 0.4384], ["C", 0.3333, 0.5, 0.4384], ["C", 0.5, 0.8333, 0.4384], ["C", 0.5, 0.3333, 0.4384], ["C", 0.6667, 0.6667, 0.4384], ["C", 0.8333, 0.0, 0.4384], ["C", 0.6667, 0.1667, 0.4384], ["C", 0.8333, 0.5, 0.4384], ["C", 0.0, 0.8333, 0.4384], ["C", 0.0, 0.3333, 0.4384], ["Si", 0.1667, 0.6667, 0.4004], ["Si", 0.3333, 0.0, 0.4004], ["Si", 0.1667, 0.1667, 0.4004], ["Si", 0.3333, 0.5, 0.4004], ["Si", 0.5, 0.8333, 0.4004], ["Si", 0.5, 0.3333, 0.4004], ["Si", 0.6667, 0.6667, 0.4004], ["Si", 0.8333, 0.0, 0.4004], ["Si", 0.6667, 0.1667, 0.4004], ["Si", 0.8333, 0.5, 0.4004], ["Si", 0.0, 0.8333, 0.4004], ["Si", 0.0, 0.3333, 0.4004], ["C", 1.0, 0.5, 0.3878], ["C", 0.1667, 0.8333, 0.3878], ["C", 0.0, 0.0, 0.3878], ["C", 0.1667, 0.3333, 0.3878], ["C", 0.3333, 0.6667, 0.3878], ["C", 0.3333, 0.1667, 0.3878], ["C", 0.5, 0.5, 0.3878], ["C", 0.6667, 0.8333, 0.3878], ["C", 0.5, 1.0, 0.3878], ["C", 0.6667, 0.3333, 0.3878], ["C", 0.8333, 0.6667, 0.3878], ["C", 0.8333, 0.1667, 0.3878], ["Si", 1.0, 0.5, 0.3496], ["Si", 0.1667, 0.8333, 0.3496], ["Si", 0.0, 0.0, 0.3496], ["Si", 0.1667, 0.3333, 0.3496], ["Si", 0.3333, 0.6667, 0.3496], ["Si", 0.3333, 0.1667, 0.3496], ["Si", 0.5, 0.5, 0.3496], ["Si", 0.6667, 0.8333, 0.3496], ["Si", 0.5, 1.0, 0.3496], ["Si", 0.6667, 0.3333, 0.3496], ["Si", 0.8333, 0.6667, 0.3496], ["Si", 0.8333, 0.1667, 0.3496], ["C", 0.1667, 0.6667, 0.3369], ["C", 0.3333, 0.0, 0.3369], ["C", 0.1667, 0.1667, 0.3369], ["C", 0.3333, 0.5, 0.3369], ["C", 0.5, 0.8333, 0.3369], ["C", 0.5, 0.3333, 0.3369], ["C", 0.6667, 0.6667, 0.3369], ["C", 0.8333, 0.0, 0.3369], ["C", 0.6667, 0.1667, 0.3369], ["C", 0.8333, 0.5, 0.3369], ["C", 0.0, 0.8333, 0.3369], ["C", 0.0, 0.3333, 0.3369], ["H", 0.1667, 0.6667, 0.3153], ["H", 0.3333, 0.0, 0.3153], ["H", 0.1667, 0.1667, 0.3153], ["H", 0.3333, 0.5, 0.3153], ["H", 0.5, 0.8333, 0.3153], ["H", 0.5, 0.3333, 0.3153], ["H", 0.6667, 0.6667, 0.3153], ["H", 0.8333, 0.0, 0.3153], ["H", 0.6667, 0.1667, 0.3153], ["H", 0.8333, 0.5, 0.3153], ["H", 0.0, 0.8333, 0.3153], ["H", 0.0, 0.3333, 0.3153], ["Si", 0.0033, 0.5053, 0.0017], ["Si", 0.1671, 0.8317, 0.0009], ["Si", 0.995, 0.0021, 0.0004], ["Si", 0.172, 0.336, 0.0003], ["Si", 0.3289, 0.6687, 0.0014], ["Si", 0.332, 0.1699, 0.0002], ["Si", 0.5042, 0.5043, 0.0019], ["Si", 0.6609, 0.8365, 0.0001], ["Si", 0.4982, 0.9985, 0.9988], ["Si", 0.667, 0.3399, 0.0001], ["Si", 0.8308, 0.6679, 0.0014], ["Si", 0.84, 0.1689, 0.9997], ["C", 0.1657, 0.6685, 0.015], ["C", 0.3332, 0.0023, 0.0117], ["C", 0.1641, 0.1659, 0.0129], ["C", 0.3363, 0.504, 0.0125], ["C", 0.4957, 0.8341, 0.0134], ["C", 0.4999, 0.3346, 0.0133], ["C", 0.6677, 0.672, 0.0135], ["C", 0.8311, 0.0014, 0.0132], ["C", 0.6694, 0.1703, 0.01], ["C", 0.8341, 0.5022, 0.0131], ["C", 0.9997, 0.8358, 0.0113], ["C", 0.0031, 0.3365, 0.0122], ["Si", 0.1668, 0.6672, 0.052], ["Si", 0.3335, 0.0002, 0.0505], ["Si", 0.166, 0.1663, 0.0509], ["Si", 0.334, 0.5009, 0.051], ["Si", 0.499, 0.8334, 0.051], ["Si", 0.5, 0.3332, 0.0512], ["Si", 0.6667, 0.6679, 0.0513], ["Si", 0.8329, 0.0004, 0.051], ["Si", 0.6672, 0.1672, 0.05], ["Si", 0.8333, 0.5002, 0.0512], ["Si", 0.9999, 0.834, 0.0507], ["Si", 0.0005, 0.3336, 0.0508], ["C", 0.1667, 0.5, 0.0634], ["C", 0.3333, 0.8333, 0.0634], ["C", 0.1667, 1.0, 0.0634], ["C", 0.3333, 0.3333, 0.0634], ["C", 0.5, 0.6667, 0.0634], ["C", 0.5, 0.1667, 0.0634], ["C", 0.6667, 0.5, 0.0634], ["C", 0.8333, 0.8333, 0.0634], ["C", 0.6667, 1.0, 0.0634], ["C", 0.8333, 0.3333, 0.0634], ["C", 0.0, 0.6667, 0.0634], ["C", 0.0, 0.1667, 0.0634], ["Si", 0.1667, 0.5, 0.1016], ["Si", 0.3333, 0.8333, 0.1016], ["Si", 0.1667, 1.0, 0.1016], ["Si", 0.3333, 0.3333, 0.1016], ["Si", 0.5, 0.6667, 0.1016], ["Si", 0.5, 0.1667, 0.1016], ["Si", 0.6667, 0.5, 0.1016], ["Si", 0.8333, 0.8333, 0.1016], ["Si", 0.6667, 1.0, 0.1016], ["Si", 0.8333, 0.3333, 0.1016], ["Si", 0.0, 0.6667, 0.1016], ["Si", 0.0, 0.1667, 0.1016], ["C", 0.1667, 0.6667, 0.1143], ["C", 0.3333, 0.0, 0.1143], ["C", 0.1667, 0.1667, 0.1143], ["C", 0.3333, 0.5, 0.1143], ["C", 0.5, 0.8333, 0.1143], ["C", 0.5, 0.3333, 0.1143], ["C", 0.6667, 0.6667, 0.1143], ["C", 0.8333, 0.0, 0.1143], ["C", 0.6667, 0.1667, 0.1143], ["C", 0.8333, 0.5, 0.1143], ["C", 0.0, 0.8333, 0.1143], ["C", 0.0, 0.3333, 0.1143], ["Si", 0.1667, 0.6667, 0.1524], ["Si", 0.3333, 0.0, 0.1524], ["Si", 0.1667, 0.1667, 0.1524], ["Si", 0.3333, 0.5, 0.1524], ["Si", 0.5, 0.8333, 0.1524], ["Si", 0.5, 0.3333, 0.1524], ["Si", 0.6667, 0.6667, 0.1524], ["Si", 0.8333, 0.0, 0.1524], ["Si", 0.6667, 0.1667, 0.1524], ["Si", 0.8333, 0.5, 0.1524], ["Si", 0.0, 0.8333, 0.1524], ["Si", 0.0, 0.3333, 0.1524], ["C", 1.0, 0.5, 0.1649], ["C", 0.1667, 0.8333, 0.1649], ["C", 0.0, 0.0, 0.1649], ["C", 0.1667, 0.3333, 0.1649], ["C", 0.3333, 0.6667, 0.1649], ["C", 0.3333, 0.1667, 0.1649], ["C", 0.5, 0.5, 0.1649], ["C", 0.6667, 0.8333, 0.1649], ["C", 0.5, 1.0, 0.1649], ["C", 0.6667, 0.3333, 0.1649], ["C", 0.8333, 0.6667, 0.1649], ["C", 0.8333, 0.1667, 0.1649], ["Si", 1.0, 0.5, 0.2031], ["Si", 0.1667, 0.8333, 0.2031], ["Si", 0.0, 0.0, 0.2031], ["Si", 0.1667, 0.3333, 0.2031], ["Si", 0.3333, 0.6667, 0.2031], ["Si", 0.3333, 0.1667, 0.2031], ["Si", 0.5, 0.5, 0.2031], ["Si", 0.6667, 0.8333, 0.2031], ["Si", 0.5, 1.0, 0.2031], ["Si", 0.6667, 0.3333, 0.2031], ["Si", 0.8333, 0.6667, 0.2031], ["Si", 0.8333, 0.1667, 0.2031], ["C", 0.1667, 0.6667, 0.2159], ["C", 0.3333, 0.0, 0.2159], ["C", 0.1667, 0.1667, 0.2159], ["C", 0.3333, 0.5, 0.2159], ["C", 0.5, 0.8333, 0.2159], ["C", 0.5, 0.3333, 0.2159], ["C", 0.6667, 0.6667, 0.2159], ["C", 0.8333, 0.0, 0.2159], ["C", 0.6667, 0.1667, 0.2159], ["C", 0.8333, 0.5, 0.2159], ["C", 0.0, 0.8333, 0.2159], ["C", 0.0, 0.3333, 0.2159], ["H", 0.1667, 0.6667, 0.2374], ["H", 0.3333, 0.0, 0.2374], ["H", 0.1667, 0.1667, 0.2374], ["H", 0.3333, 0.5, 0.2374], ["H", 0.5, 0.8333, 0.2374], ["H", 0.5, 0.3333, 0.2374], ["H", 0.6667, 0.6667, 0.2374], ["H", 0.8333, 0.0, 0.2374], ["H", 0.6667, 0.1667, 0.2374], ["H", 0.8333, 0.5, 0.2374], ["H", 0.0, 0.8333, 0.2374], ["H", 0.0, 0.3333, 0.2374], ["O", 0.1541, 0.6612, 0.9254], ["O", 0.9335, 0.5195, 0.6696], ["P", 0.9401, 0.6031, 0.6053], ["O", 0.5561, 0.3469, 0.8848], ["O", 0.5371, 0.7704, 0.7357], ["O", 0.4705, 0.7727, 0.922], ["O", 0.6701, 0.3766, 0.9667], ["O", 0.813, 0.2139, 0.681], ["O", 0.0499, 0.7148, 0.6251], ["O", 0.808, 0.8518, 0.8447], ["O", 0.3904, 0.0538, 0.8641], ["P", 0.1117, 0.4815, 0.7899], ["O", 0.9589, 0.7117, 0.7058], ["O", 0.6412, 0.405, 0.6915], ["P", 0.6528, 0.7754, 0.8498], ["O", 0.7301, 0.7166, 0.686], ["O", 0.182, 0.853, 0.5832], ["O", 0.9628, 0.3105, 0.632], ["O", 0.5255, 0.5283, 0.5872], ["Nb", 0.4581, 0.1456, 0.8937], ["O", 0.9768, 0.0051, 0.9664], ["O", 0.1227, 0.1718, 0.6415], ["Nb", 0.5794, 0.7163, 0.6998], ["O", 0.4253, 0.9905, 0.8054], ["O", 0.234, 0.4852, 0.7724], ["O", 0.148, 0.32, 0.5873], ["Nb", 0.9952, 0.1737, 0.6089], ["O", 0.5565, 0.6345, 0.8312], ["O", 0.5643, 0.0745, 0.9137], ["Nb", 0.2568, 0.2535, 0.9384], ["O", 0.4413, 0.5141, 0.6936], ["Nb", 0.7733, 0.5568, 0.7166], ["P", 0.8344, 0.1048, 0.6972], ["O", 0.7101, 0.6601, 0.7909], ["Nb", 0.833, 0.3449, 0.65], ["O", 0.6465, 0.175, 0.8288], ["O", 0.1618, 0.8009, 0.968], ["O", 0.972, 0.1007, 0.685], ["P", 0.6699, 0.5157, 0.9548], ["O", 0.4716, 0.6388, 0.6256], ["P", 0.5891, 0.5497, 0.8084], ["O", 0.6697, 0.6356, 0.7356], ["P", 0.9196, 0.0821, 0.9463], ["O", 0.2953, 0.6626, 0.9685], ["O", 0.3345, 0.2062, 0.6921], ["P", 0.6045, 0.6643, 0.6066], ["O", 0.3165, 0.221, 0.8137], ["O", 0.8258, 0.4795, 0.6215], ["O", 0.1124, 0.6095, 0.8], ["Nb", 0.503, 0.2129, 0.8109], ["O", 0.796, 0.9922, 0.9277], ["O", 0.7557, 0.0972, 0.7893], ["O", 0.6411, 0.224, 0.6385], ["O", 0.8295, 0.9453, 0.7592], ["Nb", 0.5839, 0.933, 0.9364], ["Nb", 0.3147, 0.8511, 0.609], ["O", 0.998, 0.0246, 0.5866], ["O", 0.6492, 0.7998, 0.5874], ["Nb", 0.4598, 0.3611, 0.6766], ["O", 0.8132, 0.4685, 0.7408], ["O", 0.0241, 0.529, 0.9686], ["O", 0.6095, 0.6957, 0.8782], ["O", 0.666, 0.5273, 0.9256], ["O", 0.5531, 0.2552, 0.7784], ["O", 0.6365, 0.3147, 0.5861], ["Nb", 0.4862, 0.206, 0.6139], ["O", 0.807, 0.6473, 0.968], ["O", 0.9678, 0.3571, 0.7771], ["O", 0.3307, 0.707, 0.5852], ["Nb", 0.4981, 0.4908, 0.8885], ["O", 0.3541, 0.422, 0.8676], ["O", 0.0503, 0.1749, 0.9285], ["O", 0.4767, 0.7548, 0.6708], ["O", 0.8856, 0.174, 0.7257], ["Nb", 0.9015, 0.1592, 0.7646], ["O", 0.0838, 0.183, 0.7756], ["O", 0.6493, 0.8475, 0.9683], ["O", 0.5162, 0.8953, 0.6273], ["Nb", 0.5871, 0.9857, 0.814], ["O", 0.5727, 0.8258, 0.7906], ["Nb", 0.2446, 0.3269, 0.7957], ["O", 0.5328, 0.5088, 0.9687], ["O", 0.022, 0.9207, 0.6625], ["O", 0.7076, 0.9562, 0.6991], ["O", 0.868, 0.1656, 0.9659], ["O", 0.3473, 0.0193, 0.6281], ["O", 0.4789, 0.0089, 0.5858], ["O", 0.3456, 0.1833, 0.5857], ["O", 0.0106, 0.5357, 0.5863], ["O", 0.4511, 0.4808, 0.791], ["P", 0.1603, 0.6635, 0.9543], ["O", 0.8723, 0.6679, 0.5856], ["O", 0.1377, 0.389, 0.8159], ["P", 0.4409, 0.7504, 0.6413], ["O", 0.2092, 0.8058, 0.6788], ["O", 0.3009, 0.1375, 0.9152], ["Nb", 0.0343, 0.7392, 0.6703], ["O", 0.7172, 0.6747, 0.6246], ["O", 0.8435, 0.1649, 0.5865], ["Nb", 0.6597, 0.7744, 0.763], ["O", 0.1922, 0.3336, 0.9683], ["O", 0.3312, 0.1855, 0.9675], ["O", 0.375, 0.4242, 0.9219], ["O", 0.5773, 0.8687, 0.8465], ["O", 0.6073, 0.4337, 0.8229], ["O", 0.4571, 0.3269, 0.6373], ["P", 0.9962, 0.0443, 0.6564], ["O", 0.4952, 0.9863, 0.9664], ["O", 0.2792, 0.6976, 0.637], ["O", 0.8684, 0.0127, 0.6378]]}, "structure_after_r2scan": {"lattice_angstrom": [[9.228, 5.328, 0.0], [-9.228, 5.328, 0.0], [0.0, 0.0, 49.579]], "sites_fractional": [["Si", 0.0002, 0.5017, 0.5522], ["Si", 0.1698, 0.8373, 0.5511], ["Si", 0.999, 0.0024, 0.5534], ["Si", 0.1657, 0.3324, 0.5537], ["Si", 0.3315, 0.6719, 0.553], ["Si", 0.3328, 0.1671, 0.5521], ["Si", 0.5048, 0.5016, 0.5525], ["Si", 0.663, 0.8264, 0.5531], ["Si", 0.4964, 0.9992, 0.5533], ["Si", 0.6609, 0.3273, 0.5527], ["Si", 0.8409, 0.6642, 0.5527], ["Si", 0.8309, 0.1646, 0.5527], ["C", 0.1647, 0.6666, 0.5392], ["C", 0.3345, 0.0023, 0.5389], ["C", 0.166, 0.1674, 0.5402], ["C", 0.3344, 0.5019, 0.5421], ["C", 0.5009, 0.8339, 0.5404], ["C", 0.4992, 0.3346, 0.5396], ["C", 0.6723, 0.6662, 0.5402], ["C", 0.8293, 0.9963, 0.5407], ["C", 0.6652, 0.164, 0.5403], ["C", 0.831, 0.4953, 0.5402], ["C", 0.0004, 0.8355, 0.5406], ["C", 0.9999, 0.334, 0.5407], ["Si", 0.1664, 0.6665, 0.5017], ["Si", 0.3338, 0.0006, 0.5016], ["Si", 0.1665, 0.1667, 0.5022], ["Si", 0.3332, 0.5, 0.5027], ["Si", 0.5004, 0.834, 0.5023], ["Si", 0.4998, 0.3336, 0.5019], ["Si", 0.6683, 0.6667, 0.5021], ["Si", 0.832, 0.9988, 0.5024], ["Si", 0.6661, 0.1657, 0.5022], ["Si", 0.8325, 0.4987, 0.502], ["Si", 0.9998, 0.8341, 0.5022], ["Si", 1.0, 0.3336, 0.5023], ["C", 0.1667, 0.5, 0.4894], ["C", 0.3333, 0.8333, 0.4894], ["C", 0.1667, 1.0, 0.4894], ["C", 0.3333, 0.3333, 0.4894], ["C", 0.5, 0.6667, 0.4894], ["C", 0.5, 0.1667, 0.4894], ["C", 0.6667, 0.5, 0.4894], ["C", 0.8333, 0.8333, 0.4894], ["C", 0.6667, 1.0, 0.4894], ["C", 0.8333, 0.3333, 0.4894], ["C", 0.0, 0.6667, 0.4894], ["C", 0.0, 0.1667, 0.4894], ["Si", 0.1667, 0.5, 0.4512], ["Si", 0.3333, 0.8333, 0.4512], ["Si", 0.1667, 1.0, 0.4512], ["Si", 0.3333, 0.3333, 0.4512], ["Si", 0.5, 0.6667, 0.4512], ["Si", 0.5, 0.1667, 0.4512], ["Si", 0.6667, 0.5, 0.4512], ["Si", 0.8333, 0.8333, 0.4512], ["Si", 0.6667, 1.0, 0.4512], ["Si", 0.8333, 0.3333, 0.4512], ["Si", 0.0, 0.6667, 0.4512], ["Si", 0.0, 0.1667, 0.4512], ["C", 0.1667, 0.6667, 0.4384], ["C", 0.3333, 0.0, 0.4384], ["C", 0.1667, 0.1667, 0.4384], ["C", 0.3333, 0.5, 0.4384], ["C", 0.5, 0.8333, 0.4384], ["C", 0.5, 0.3333, 0.4384], ["C", 0.6667, 0.6667, 0.4384], ["C", 0.8333, 0.0, 0.4384], ["C", 0.6667, 0.1667, 0.4384], ["C", 0.8333, 0.5, 0.4384], ["C", 0.0, 0.8333, 0.4384], ["C", 0.0, 0.3333, 0.4384], ["Si", 0.1667, 0.6667, 0.4004], ["Si", 0.3333, 0.0, 0.4004], ["Si", 0.1667, 0.1667, 0.4004], ["Si", 0.3333, 0.5, 0.4004], ["Si", 0.5, 0.8333, 0.4004], ["Si", 0.5, 0.3333, 0.4004], ["Si", 0.6667, 0.6667, 0.4004], ["Si", 0.8333, 0.0, 0.4004], ["Si", 0.6667, 0.1667, 0.4004], ["Si", 0.8333, 0.5, 0.4004], ["Si", 0.0, 0.8333, 0.4004], ["Si", 0.0, 0.3333, 0.4004], ["C", 1.0, 0.5, 0.3878], ["C", 0.1667, 0.8333, 0.3878], ["C", 0.0, 0.0, 0.3878], ["C", 0.1667, 0.3333, 0.3878], ["C", 0.3333, 0.6667, 0.3878], ["C", 0.3333, 0.1667, 0.3878], ["C", 0.5, 0.5, 0.3878], ["C", 0.6667, 0.8333, 0.3878], ["C", 0.5, 1.0, 0.3878], ["C", 0.6667, 0.3333, 0.3878], ["C", 0.8333, 0.6667, 0.3878], ["C", 0.8333, 0.1667, 0.3878], ["Si", 1.0, 0.5, 0.3496], ["Si", 0.1667, 0.8333, 0.3496], ["Si", 0.0, 0.0, 0.3496], ["Si", 0.1667, 0.3333, 0.3496], ["Si", 0.3333, 0.6667, 0.3496], ["Si", 0.3333, 0.1667, 0.3496], ["Si", 0.5, 0.5, 0.3496], ["Si", 0.6667, 0.8333, 0.3496], ["Si", 0.5, 1.0, 0.3496], ["Si", 0.6667, 0.3333, 0.3496], ["Si", 0.8333, 0.6667, 0.3496], ["Si", 0.8333, 0.1667, 0.3496], ["C", 0.1667, 0.6667, 0.3369], ["C", 0.3333, 0.0, 0.3369], ["C", 0.1667, 0.1667, 0.3369], ["C", 0.3333, 0.5, 0.3369], ["C", 0.5, 0.8333, 0.3369], ["C", 0.5, 0.3333, 0.3369], ["C", 0.6667, 0.6667, 0.3369], ["C", 0.8333, 0.0, 0.3369], ["C", 0.6667, 0.1667, 0.3369], ["C", 0.8333, 0.5, 0.3369], ["C", 0.0, 0.8333, 0.3369], ["C", 0.0, 0.3333, 0.3369], ["H", 0.1667, 0.6667, 0.3153], ["H", 0.3333, 0.0, 0.3153], ["H", 0.1667, 0.1667, 0.3153], ["H", 0.3333, 0.5, 0.3153], ["H", 0.5, 0.8333, 0.3153], ["H", 0.5, 0.3333, 0.3153], ["H", 0.6667, 0.6667, 0.3153], ["H", 0.8333, 0.0, 0.3153], ["H", 0.6667, 0.1667, 0.3153], ["H", 0.8333, 0.5, 0.3153], ["H", 0.0, 0.8333, 0.3153], ["H", 0.0, 0.3333, 0.3153], ["Si", 0.0037, 0.5037, 0.001], ["Si", 0.1672, 0.8305, 0.0005], ["Si", 0.9952, 0.0003, 0.0001], ["Si", 0.1724, 0.3333, 0.9991], ["Si", 0.3294, 0.6673, 0.0012], ["Si", 0.3323, 0.1673, 0.9995], ["Si", 0.5039, 0.5023, 0.0014], ["Si", 0.6612, 0.8326, 0.0002], ["Si", 0.4985, 0.9952, 0.998], ["Si", 0.6669, 0.3375, 0.9998], ["Si", 0.8309, 0.6659, 0.0011], ["Si", 0.8393, 0.1668, 0.9992], ["C", 0.1657, 0.6671, 0.0147], ["C", 0.3338, 0.0004, 0.0114], ["C", 0.1645, 0.164, 0.0126], ["C", 0.3358, 0.502, 0.0121], ["C", 0.4965, 0.8322, 0.0133], ["C", 0.4995, 0.3326, 0.013], ["C", 0.6678, 0.6692, 0.0136], ["C", 0.8311, 0.9997, 0.0129], ["C", 0.6689, 0.1681, 0.0096], ["C", 0.8346, 0.5004, 0.0128], ["C", 0.9996, 0.8343, 0.0111], ["C", 0.0033, 0.3348, 0.0115], ["Si", 0.1667, 0.6669, 0.0517], ["Si", 0.3336, 0.9998, 0.0502], ["Si", 0.166, 0.1659, 0.0506], ["Si", 0.334, 0.5005, 0.0507], ["Si", 0.499, 0.833, 0.0509], ["Si", 0.4997, 0.3328, 0.0509], ["Si", 0.6667, 0.6674, 0.0512], ["Si", 0.8329, 0.0001, 0.0508], ["Si", 0.6671, 0.1668, 0.0498], ["Si", 0.8335, 0.4998, 0.0509], ["Si", 0.9999, 0.8337, 0.0505], ["Si", 0.0006, 0.3333, 0.0504], ["C", 0.1667, 0.5, 0.0634], ["C", 0.3333, 0.8333, 0.0634], ["C", 0.1667, 1.0, 0.0634], ["C", 0.3333, 0.3333, 0.0634], ["C", 0.5, 0.6667, 0.0634], ["C", 0.5, 0.1667, 0.0634], ["C", 0.6667, 0.5, 0.0634], ["C", 0.8333, 0.8333, 0.0634], ["C", 0.6667, 1.0, 0.0634], ["C", 0.8333, 0.3333, 0.0634], ["C", 0.0, 0.6667, 0.0634], ["C", 0.0, 0.1667, 0.0634], ["Si", 0.1667, 0.5, 0.1016], ["Si", 0.3333, 0.8333, 0.1016], ["Si", 0.1667, 1.0, 0.1016], ["Si", 0.3333, 0.3333, 0.1016], ["Si", 0.5, 0.6667, 0.1016], ["Si", 0.5, 0.1667, 0.1016], ["Si", 0.6667, 0.5, 0.1016], ["Si", 0.8333, 0.8333, 0.1016], ["Si", 0.6667, 1.0, 0.1016], ["Si", 0.8333, 0.3333, 0.1016], ["Si", 0.0, 0.6667, 0.1016], ["Si", 0.0, 0.1667, 0.1016], ["C", 0.1667, 0.6667, 0.1143], ["C", 0.3333, 0.0, 0.1143], ["C", 0.1667, 0.1667, 0.1143], ["C", 0.3333, 0.5, 0.1143], ["C", 0.5, 0.8333, 0.1143], ["C", 0.5, 0.3333, 0.1143], ["C", 0.6667, 0.6667, 0.1143], ["C", 0.8333, 0.0, 0.1143], ["C", 0.6667, 0.1667, 0.1143], ["C", 0.8333, 0.5, 0.1143], ["C", 0.0, 0.8333, 0.1143], ["C", 0.0, 0.3333, 0.1143], ["Si", 0.1667, 0.6667, 0.1524], ["Si", 0.3333, 0.0, 0.1524], ["Si", 0.1667, 0.1667, 0.1524], ["Si", 0.3333, 0.5, 0.1524], ["Si", 0.5, 0.8333, 0.1524], ["Si", 0.5, 0.3333, 0.1524], ["Si", 0.6667, 0.6667, 0.1524], ["Si", 0.8333, 0.0, 0.1524], ["Si", 0.6667, 0.1667, 0.1524], ["Si", 0.8333, 0.5, 0.1524], ["Si", 0.0, 0.8333, 0.1524], ["Si", 0.0, 0.3333, 0.1524], ["C", 1.0, 0.5, 0.1649], ["C", 0.1667, 0.8333, 0.1649], ["C", 0.0, 0.0, 0.1649], ["C", 0.1667, 0.3333, 0.1649], ["C", 0.3333, 0.6667, 0.1649], ["C", 0.3333, 0.1667, 0.1649], ["C", 0.5, 0.5, 0.1649], ["C", 0.6667, 0.8333, 0.1649], ["C", 0.5, 1.0, 0.1649], ["C", 0.6667, 0.3333, 0.1649], ["C", 0.8333, 0.6667, 0.1649], ["C", 0.8333, 0.1667, 0.1649], ["Si", 1.0, 0.5, 0.2031], ["Si", 0.1667, 0.8333, 0.2031], ["Si", 0.0, 0.0, 0.2031], ["Si", 0.1667, 0.3333, 0.2031], ["Si", 0.3333, 0.6667, 0.2031], ["Si", 0.3333, 0.1667, 0.2031], ["Si", 0.5, 0.5, 0.2031], ["Si", 0.6667, 0.8333, 0.2031], ["Si", 0.5, 1.0, 0.2031], ["Si", 0.6667, 0.3333, 0.2031], ["Si", 0.8333, 0.6667, 0.2031], ["Si", 0.8333, 0.1667, 0.2031], ["C", 0.1667, 0.6667, 0.2159], ["C", 0.3333, 0.0, 0.2159], ["C", 0.1667, 0.1667, 0.2159], ["C", 0.3333, 0.5, 0.2159], ["C", 0.5, 0.8333, 0.2159], ["C", 0.5, 0.3333, 0.2159], ["C", 0.6667, 0.6667, 0.2159], ["C", 0.8333, 0.0, 0.2159], ["C", 0.6667, 0.1667, 0.2159], ["C", 0.8333, 0.5, 0.2159], ["C", 0.0, 0.8333, 0.2159], ["C", 0.0, 0.3333, 0.2159], ["H", 0.1667, 0.6667, 0.2374], ["H", 0.3333, 0.0, 0.2374], ["H", 0.1667, 0.1667, 0.2374], ["H", 0.3333, 0.5, 0.2374], ["H", 0.5, 0.8333, 0.2374], ["H", 0.5, 0.3333, 0.2374], ["H", 0.6667, 0.6667, 0.2374], ["H", 0.8333, 0.0, 0.2374], ["H", 0.6667, 0.1667, 0.2374], ["H", 0.8333, 0.5, 0.2374], ["H", 0.0, 0.8333, 0.2374], ["H", 0.0, 0.3333, 0.2374], ["O", 0.1637, 0.6667, 0.925], ["O", 0.9304, 0.5122, 0.6719], ["P", 0.935, 0.586, 0.6057], ["O", 0.5678, 0.3102, 0.8887], ["O", 0.5728, 0.7199, 0.7311], ["O", 0.4799, 0.7443, 0.9215], ["O", 0.6703, 0.3731, 0.9664], ["O", 0.8037, 0.1787, 0.6812], ["O", 0.0551, 0.6984, 0.6243], ["O", 0.8045, 0.7955, 0.8346], ["O", 0.4026, 0.0449, 0.8604], ["P", 0.0896, 0.3816, 0.7944], ["O", 0.9869, 0.7073, 0.707], ["O", 0.6674, 0.3542, 0.6834], ["P", 0.6553, 0.6992, 0.8432], ["O", 0.7565, 0.6743, 0.6796], ["O", 0.1795, 0.8423, 0.5835], ["O", 0.9473, 0.2947, 0.6335], ["O", 0.5336, 0.5191, 0.5857], ["Nb", 0.4423, 0.1096, 0.893], ["O", 0.9756, 0.0011, 0.9659], ["O", 0.13, 0.1675, 0.6389], ["Nb", 0.6061, 0.6725, 0.6947], ["O", 0.4042, 0.8837, 0.8014], ["O", 0.2216, 0.4071, 0.7772], ["O", 0.1454, 0.3175, 0.5869], ["Nb", 0.9913, 0.1727, 0.6084], ["O", 0.5756, 0.5448, 0.8283], ["O", 0.5422, 0.0305, 0.9117], ["Nb", 0.2523, 0.2363, 0.9374], ["O", 0.4638, 0.4725, 0.6894], ["Nb", 0.8154, 0.5141, 0.709], ["P", 0.8337, 0.0674, 0.6942], ["O", 0.7024, 0.5524, 0.7848], ["Nb", 0.8154, 0.3239, 0.6527], ["O", 0.6343, 0.0691, 0.823], ["O", 0.1616, 0.8005, 0.9676], ["O", 0.9841, 0.0919, 0.6823], ["P", 0.6701, 0.5121, 0.9549], ["O", 0.4597, 0.6157, 0.6217], ["P", 0.5851, 0.4514, 0.8042], ["O", 0.6905, 0.5704, 0.7283], ["P", 0.9176, 0.078, 0.9461], ["O", 0.2972, 0.663, 0.9682], ["O", 0.346, 0.1602, 0.6874], ["P", 0.6017, 0.6541, 0.6053], ["O", 0.3015, 0.1246, 0.8118], ["O", 0.8227, 0.469, 0.6232], ["O", 0.077, 0.5008, 0.8054], ["Nb", 0.4832, 0.11, 0.8088], ["O", 0.7931, 0.9847, 0.9276], ["O", 0.7238, 0.001, 0.7797], ["O", 0.6423, 0.2004, 0.636], ["O", 0.8484, 0.8683, 0.7574], ["Nb", 0.5786, 0.9078, 0.9364], ["Nb", 0.2978, 0.8238, 0.6108], ["O", 0.9951, 0.0231, 0.586], ["O", 0.6431, 0.79, 0.5864], ["Nb", 0.4767, 0.3173, 0.6733], ["O", 0.8585, 0.4202, 0.7312], ["O", 0.0257, 0.5287, 0.9677], ["O", 0.6341, 0.6429, 0.8733], ["O", 0.6684, 0.5215, 0.9255], ["O", 0.5185, 0.1427, 0.7756], ["O", 0.6369, 0.3053, 0.585], ["Nb", 0.4838, 0.1802, 0.6106], ["O", 0.8072, 0.6448, 0.9676], ["O", 0.9535, 0.2626, 0.778], ["O", 0.3249, 0.6973, 0.5849], ["Nb", 0.5088, 0.4538, 0.8889], ["O", 0.3713, 0.3748, 0.8662], ["O", 0.0458, 0.1698, 0.9277], ["O", 0.478, 0.7059, 0.6691], ["O", 0.8735, 0.1108, 0.7244], ["Nb", 0.8934, 0.0763, 0.7617], ["O", 0.0871, 0.1087, 0.7719], ["O", 0.6487, 0.8341, 0.9682], ["O", 0.4974, 0.8659, 0.6288], ["Nb", 0.5692, 0.8835, 0.8077], ["O", 0.5768, 0.7285, 0.7856], ["Nb", 0.2314, 0.2355, 0.7955], ["O", 0.5336, 0.5068, 0.9682], ["O", 0.0314, 0.9131, 0.659], ["O", 0.7208, 0.912, 0.6917], ["O", 0.8659, 0.1619, 0.9653], ["O", 0.3397, 0.999, 0.6272], ["O", 0.4774, 0.9999, 0.5861], ["O", 0.3436, 0.1729, 0.5847], ["O", 0.0007, 0.5171, 0.586], ["O", 0.4398, 0.3876, 0.7893], ["P", 0.1626, 0.6644, 0.9541], ["O", 0.8711, 0.6551, 0.5859], ["O", 0.1099, 0.2771, 0.8172], ["P", 0.4291, 0.7158, 0.6412], ["O", 0.2214, 0.8074, 0.6738], ["O", 0.285, 0.1142, 0.9138], ["Nb", 0.0408, 0.7367, 0.6705], ["O", 0.7153, 0.6716, 0.6237], ["O", 0.8414, 0.1636, 0.5857], ["Nb", 0.6795, 0.6939, 0.7587], ["O", 0.1922, 0.3262, 0.9672], ["O", 0.3331, 0.1776, 0.9667], ["O", 0.3744, 0.4046, 0.921], ["O", 0.5529, 0.7631, 0.8397], ["O", 0.6013, 0.3324, 0.8179], ["O", 0.4586, 0.3027, 0.6344], ["P", 0.0069, 0.038, 0.6535], ["O", 0.4956, 0.9764, 0.9658], ["O", 0.2669, 0.6593, 0.6373], ["O", 0.8756, 0.0042, 0.6358]]}, "definitions": "The barrier for holes is the channel's valence edge less the insulator's, and that for electrons is the insulator's conduction edge less the channel's. By our own rule, the glass's valence edge passes over one filled level for every 20 anions, which in oxides usually puts it 0.2 to 0.7 eV under the highest, and with nitrogen can put it further. Its conduction edge passes over up to as many empty levels that are spread over fewer than ten atoms.", "run_times": ["r²SCAN and HSE06 on the channel's crystal (8 atoms): 8 s on 16 vCPUs (Intel Xeon).", "melt, quench and vibrations of the glass with PET-MAD, 6 runs (105 atoms): 1,366 to 2,475 s each on 4 vCPUs (AMD EPYC).", "r²SCAN relaxation of the glass in the DFT code, 6 runs (105 atoms): 176 to 1,262 s each on 16 vCPUs (AMD EPYC, Intel Xeon).", "levels of the glass in the DFT code, once with HSE06 and twice with dielectric-dependent PBE0, 6 runs (105 atoms): 277 to 709 s each on 16 vCPUs (AMD EPYC, Intel Xeon).", "melt and quench of the insulator on the channel with PET-MAD, 10 runs (278 atoms): 861 to 1,736 s each on 16 vCPUs (AMD EPYC, Intel Xeon).", "r²SCAN relaxation of the stack in the DFT code, 10 runs (374 atoms): 336 to 1,596 s each on 16 vCPUs (AMD EPYC, Intel Xeon)."]}